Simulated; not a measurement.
{"formula": "GdPdPtIn", "space_group": "P6_3mc", "property": "electric field gradients and quadrupole couplings", "method": {"name": "r²SCAN", "program": "our DFT code", "known_error": "These runs use our DFT code's usual PAW data, as the ground state did."}, "notes": ["The gradients are for atoms at rest. Vzz is the tensor's principal value of largest size. A coupling is the size of eQVzz/h, for the isotope's tabulated quadrupole moment Q (Stone, IAEA, INDC(NDS)-0833, 2021).", "Spin–orbit coupling is left out, which can move the gradients at and beside Gd, Pt and In. In our tests it moved some heavy elements' by next to nothing, and Bi's in Bi₂Se₃ by over half.", "The gradient at Gd is less sure than the known error says: in our tests on three metals, Gd's was 0.4 to 1.6 times the measured one.", "We haven't compared a gradient at Pt with measurement, so the known error doesn't cover it.", "The gradients are those of the magnetic state, whose order, uneven filling of the orbitals or slight distortion can give a site a gradient or an asymmetry that the structure's symmetry forbids. Where it makes a site's atoms differ, the largest is given. An NQR line leaves out the hyperfine field of that order, which would split it.", "The remaining notes are on the crystal's structure and ground state.", "r²SCAN can choose the wrong magnetic order in a metal."], "caution": "Some of these results are doubtful; see the notes after them.", "structure": {"cell": {"a": 4.577, "c": 9.035}, "sites": [["Gd", "2b", "1/3", "2/3", 0], ["Pd", "2b", "1/3", "2/3", 0.3356], ["Pt", "2b", "1/3", "2/3", 0.6611], ["In", "2a", 0, 0, 0.2457]], "relaxed_in": "r²SCAN", "starting_structure": "a calculated one from the Open Quantum Materials Database"}, "values": {"sites": {"Gd": {"Vzz_1e21_V_per_m2": -8.89, "asymmetry": 0.0, "isotope": "155Gd", "quadrupole_coupling_size_MHz": 273, "highest_NQR_line_MHz": 137}, "Pd": {"Vzz_1e21_V_per_m2": -3.73, "asymmetry": 0.0, "isotope": "105Pd", "quadrupole_coupling_size_MHz": 59.4, "highest_NQR_line_MHz": 17.8}, "Pt": {"Vzz_1e21_V_per_m2": -4.15, "asymmetry": 0.0, "Vzz_axis": "along c (along its bonds to Gd and Pd)"}, "In": {"Vzz_1e21_V_per_m2": 17.0, "asymmetry": 0.0, "isotope": "115In", "quadrupole_coupling_size_MHz": 318, "highest_NQR_line_MHz": 53.0}}}, "ground_state": {"method": "r²SCAN", "program": "our DFT code", "energy_above_hull_meV_per_atom": 0, "magnetic_order": "ferromagnetic", "kind_of_order_is_decided_in_this_method": false}, "notes_on_the_results": {"notes": ["By Löwdin's projections in our DFT code, Pt's d orbitals hold 9.07 electrons, and dxy + dx²−y² − (dxz + dyz)/2 − dz² is −0.06, with z along the axis of Vzz. These counts move charge from anions to cations, so they compare only between sites with like neighbours, and to about 0.03 electron. A positive imbalance makes Vzz more positive, but uneven p orbitals, which aren't counted, often outweigh it.", "The gradient at Pd and Pt is what is left of large parts that cancel. In our repeats of gradients over 0.3 × 10²¹ V/m² that passed our other checks, our DFT code's and VASP's sizes differed by over a quarter at 3 of 36 sites of Pd.", "At Gd, Pd and In, a coarser mesh of k-points may change the gradient by up to a quarter, or by 0.04 × 10²¹ V/m² where it is small.", "The remaining notes are on the crystal's structure and ground state.", "The magnetic order is undecided, since the lowest states are too close to rank with confidence."]}, "run_times": {"this_property": ["Our DFT code, r²SCAN single point with electric field gradients (8 atoms, 2,916 k-points, spin-polarised): 2.2 min on 16 vCPUs (Intel Xeon).", "Our DFT code, r²SCAN single point with electric field gradients on a coarser k-mesh as a check (8 atoms, 1,372 k-points, spin-polarised): 92 s on 4 vCPUs (Intel Xeon).", "Our DFT code, r²SCAN single point (8 atoms, 864 k-points, spin-polarised): 7.8 min on 4 vCPUs (Intel Xeon).", "Together these used 72 vCPU-minutes."]}}